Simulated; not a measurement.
{"formula": "Sc5S6", "space_group": "C2/m", "property": "dilute substitutional solute", "of": {"solute": "Mn"}, "method": {"name": "r²SCAN supercell, relaxed in a fixed cell and corrected for its strain", "program": "dft", "known_error": "In pure non-magnetic metals, plain r²SCAN missed 22 measured heats of solution by 0.13 eV on average and up to 0.5, 32 changes of volume by 0.6 Å³ and up to 3.8, with transition metals' the worst, and 18 bindings with a vacancy by 0.07 eV and up to 0.2, and all three heats at saturation were 0.3 to 0.7 eV too high; no compound was checked."}, "notes": ["One atom of Mn took the place of one of Sc or S in a supercell of 55 atoms that repeats every 10.4 Å, and the atoms were relaxed in the fixed cell. Each of five unlike sites was calculated.", "An element's sites are numbered in the order in which the structure lists them."], "values": {"replaces": "Sc", "site": ["Sc", "2a", 0, 0, 0], "heat_of_solution_from_its_element_eV": 0.24, "chemical_potential_of_the_replaced_atom_for_that_heat_from_its_element_eV": -2.12, "heat_of_solution_at_saturation_eV": 0.24, "change_of_volume_Å3_per_solute_atom": 0.2, "solute_moment_μB": 4.3}, "structure": {"cell": {"a": 6.364, "b": 11.001, "c": 6.349, "beta": 109.54}, "sites": [["Sc", "2a", 0, 0, 0], ["Sc", "4g", 0, 0.3371, 0], ["Sc", "4h", 0, 0.1655, 0.5], ["S", "4i", 0.2494, 0, 0.7471], ["S", "8j", 0.2488, 0.1674, 0.2485]], "relaxed_in": "r²SCAN", "starting_structure": "a calculated one from the Alexandria database"}, "ground_state": {"method": "r²SCAN", "program": "dft", "energy_above_hull_meV_per_atom": 0, "magnetic_order": "none"}, "notes_on_the_results": {"notes": ["Its heat of solution on Sc1 is 0.24 eV, counted from antiferromagnetic δ-Mn (space group Im-3m, lower in r²SCAN than its usual form). That is for the growth of the host that favours the solute most, with a chemical potential, counted from the element at 0 K, of −2.12 eV for Sc, in equilibrium with solid Sc₃S₄ (structure by analogy). The heat would be 0.27 eV on Sc3, 0.29 eV on Sc2, 2.09 eV on S1 and 2.11 eV on S2, in the growth that favours each. So those differences needn't be site preferences. The Mn prefers the site of Sc1 to that of S1 by 2.66 eV where the host is grown poorest in Sc, and the site of Sc1 to that of S1 by 0.87 eV where it is poorest in S. None of the compounds of Mn that were calculated would form first in that growth, so the heat at saturation is the same. The higher the heat at saturation, the less dissolves.", "With the Mn on Sc1, relaxing moves the nearest atoms: 6 S by 0.01 Å inwards on average. The Mn stays on the site, and as nearest neighbours has 6 S at 2.55 to 2.60 Å. By the cell's stress and the host's bulk modulus, each atom of Mn would hardly change the crystal's volume, by 0.2 Å³. The Mn has a moment of 4.26 μB. A real solute's may fluctuate or be screened, which this calculation can't show, and its size and heat depend on it. The cell has a net moment of 4.73 μB, along the solute's.", "On Sc3 the Mn would change the volume by −0.2 Å³, has a moment of 4.26 μB, and has 6 S at 2.58 Å. On Sc2 it would change the volume by −0.2 Å³, has a moment of 4.26 μB, and has 6 S at 2.57 to 2.60 Å. On S1 it would change the volume by −4.8 Å³, ends 1.51 Å off the site, has a moment of 4.04 μB, and has 4 S at 2.74 Å and 4 Sc at 3.01 Å. On S2 it would change the volume by −4.6 Å³, ends 1.56 Å off the site, has a moment of 4.06 μB, and has 4 S at 2.71 to 2.76 Å and 4 Sc at 3.04 Å.", "No site between the atoms was calculated. Each cell was relaxed again after the Mn had been pushed 0.3 Å off its place, so that no symmetry could hold it. That gained no more than 0.02 eV. A lower form may still have been missed. Zero-point motion and the entropy of vibrations are left out."]}, "run_times": {"this_property": ["Choice of a supercell: 3 s on 16 vCPUs (AMD EPYC).", "r²SCAN single point, 13 runs: from 17 s (11 atoms, 720 k-points) to 8.0 min (55 atoms, 144 k-points, spin-polarised) on 16 vCPUs (Intel Xeon), summing to 38 min.", "r²SCAN relaxation in a fixed cell, 20 runs (55 atoms, 18 k-points): from 24 s (4 steps) to 5.5 min (spin-polarised, 8 steps) on 16 vCPUs, summing to 38 min.", "Together these used 20 vCPU-hours.", "Its runs, timed or not, include those on the perfect crystal, but not any shared ones behind its elements' energies and its competing phases."]}}